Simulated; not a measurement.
{"formula": "ScCo6P4", "space_group": "P-6m2", "property": "altermagnetism and spin splitting", "method": {"name": "r²SCAN", "program": "dft", "known_error": "Its classing of a given order agreed with a second analysis for all 137 antiferromagnets in our tests, so it is as sure as the calculated order and structure."}, "notes": ["The remaining notes are on the crystal's structure and ground state.", "r²SCAN puts the magnetic metals Cr, Fe and Co too low in energy beside many of their compounds, so one that has been made can seem unstable, most of all where that element is among its competing phases.", "r²SCAN can give a metal moments that are too large, or that the real one lacks, and can choose the wrong order."], "caution": "The crystal's structure or ground state is in some doubt; see the notes after the results.", "structure": {"cell": {"a": 6.461, "c": 3.435}, "sites": [["Sc", "1a", 0, 0, 0], ["Co", "3j", 0.534, 0.466, 0], ["Co", "3k", 0.2003, 0.7997, 0.5], ["P", "1c", "1/3", "2/3", 0], ["P", "3k", 0.8135, 0.1865, 0.5]], "relaxed_in": "r²SCAN", "starting_structure": "a calculated one, made by putting other elements into a structure from the Materials Project or the Crystallography Open Database and relaxing it with the learned potential PET-OMat"}, "values": {"is_altermagnet": false, "largest_spin_moment_within_a_sphere_μB": 0.75}, "ground_state": {"method": "r²SCAN", "program": "dft", "energy_above_hull_meV_per_atom": 22, "magnetic_order": "antiferromagnetic"}, "notes_on_the_results": {"notes": ["In the calculated order, spins are parallel out to 2.58 Å, and opposed in all of the Co2–Co2 pairs at 3.44 Å and in none at 3.88 Å. An element's sites are numbered as they come in the structure. The real crystal's pattern can be another.", "It isn't an altermagnet, since a translation takes one spin's atoms to the other's, which makes the two spins' bands the same at every k-point. None of the orders that were searched is one.", "The remaining notes are on the crystal's structure and ground state.", "The ground state's bands, in r²SCAN, touch or overlap only slightly, and that functional can close a real gap."]}}